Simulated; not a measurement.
{"formula": "MnIr3Zn2", "space_group": "Cmmm", "property": "magnetic ground state among collinear orders", "method": {"name": "r²SCAN", "program": "dft", "known_error": "On metals of V to Ni other than oxides and halides in our tests, it told rightly whether a magnet has a net moment or is an antiferromagnet in 82 of 96, made strong magnets' net moments 14% too large on average, and gave moments to 13 of 22 that have no magnetic order. Its competing phases and elements may have used any of our builds. Put on one zero, their energies agreed within 0.13 meV per atom in nine of ten, but about one magnetic run in fifty ended in another state."}, "notes": ["The moments are spins alone, and a site's is that within a sphere whose radius is about 0.4 of its atom's shortest bond.", "A label such as Ir2 counts that element's sites, in the structure's order.", "The values with spin–orbit coupling rest on a further run, with no atom moved and the spins started along c. All the others leave it out.", "Plain r²SCAN's moments in the antiferromagnetic metals that we tested were about right where the measured ones are large, but 1 to 2 μB too high where those are about 2 μB or less. Plain r²SCAN also gives moments, small or large, to many metals that have no magnetic order."], "caution": "Some of these results are doubtful; see the notes after them.", "structure": {"cell": {"a": 4.255, "b": 12.753, "c": 5.983}, "sites": [["Mn", "4i", 0, 0.1647, 0], ["Ir", "4k", 0, 0, 0.2488], ["Ir", "8n", 0, 0.3315, 0.2478], ["Zn", "2b", 0.5, 0, 0], ["Zn", "2c", 0.5, 0, 0.5], ["Zn", "4j", 0, 0.1664, 0.5]], "relaxed_in": "r²SCAN", "starting_structure": "a calculated one from the Alexandria database"}, "values": {"magnetic_order": "antiferromagnetic", "kind_of_order_is_decided_in_this_method": true, "net_moment_μB_per_formula_unit": 0.0, "site_moments_μB": {"Mn": [3.34, -3.34], "Ir2": [0.11, -0.11]}, "with_spin_orbit": {"sizes_of_spin_moments_μB": {"Mn": 3.34}}, "without_it_on_the_same_k_points": {"sizes_of_spin_moments_μB": {"Mn": 3.35}}, "list_of_orders": [{"order": "the ground state's order (spins opposed in none of the Mn–Mn pairs at 3.04 Å, all at 4.19 Å and all at 5.99 Å)", "energy_meV_per_magnetic_atom": -80}, {"order": "spins opposed in half of the Mn–Mn pairs at 3.04 Å, none at 4.19 Å and all at 5.99 Å", "energy_meV_per_magnetic_atom": -64}, {"order": "spins opposed in all of the Mn–Mn pairs at 3.04 Å, all at 4.19 Å and all at 5.99 Å", "energy_meV_per_magnetic_atom": -44}, {"order": "spins opposed in none of the Mn–Mn pairs at 3.04 Å, none at 4.19 Å and all at 5.99 Å", "energy_meV_per_magnetic_atom": -36}, {"order": "parallel spins", "energy_meV_per_magnetic_atom": 0}]}, "ground_state": {"method": "r²SCAN", "program": "dft", "energy_above_hull_meV_per_atom": 25}, "notes_on_the_results": {"notes": ["By their coarse meshes of k-points, the list's energies can be several meV off.", "Spins are parallel out to 3.04 Å, and opposed in all of the Mn–Mn pairs at 4.20 Å and in none at 4.26 Å.", "This is the lowest state found from 12 collinear starts. The list's distances and energies, per Mn, are from rougher runs with fewer k-points, on the structure relaxed from parallel spins. With the two compared states relaxed and with the full k-points, this state lies 83 meV per Mn below parallel spins. The list leaves out further states, from −25 up."]}}